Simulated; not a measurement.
{"formula": "Sb2Te3", "space_group": "C2/m", "property": "Bader charges", "method": {"name": "r²SCAN+rVV10, with Bader's analysis of the density", "program": "our DFT code", "known_error": "In our tests on over 100 crystals, our DFT code's and VASP's mean charges of an element differed by 0.01 e in the median, and by about 0.3 e at most, in perchlorates, where our DFT code's match a calculation with all the electrons."}, "notes": ["Sites are numbered by element in the order of the structure's list, and are given only where an element's atoms differ by 0.05 e or more.", "A Bader charge is not an oxidation state: in a salt it's usually smaller, and in an alloy it also counts how the atoms share the space.", "Our own script averages the atoms' charges, and gives any maximum of the density on a bond between two like atoms of a non-metal or metalloid to those atoms.", "The values leave out spin–orbit coupling.", "The remaining notes are on the crystal's structure and ground state.", "The ground state's two gaps alone don't show whether spin–orbit coupling has inverted the bands.", "Without spin–orbit coupling, a narrow gap in r²SCAN+rVV10 of a compound of Sb, Te, Hg or Tl can be too wide as well as too narrow.", "With spin–orbit coupling a gap in r²SCAN+rVV10 is usually too narrow, unless the bands are inverted, so it needn't be nearer the real one than the gap without."], "values": {"mean_charges_e": {"Sb": 0.56, "Te": -0.37}, "charges_of_unlike_sites_e": {"Sb1": 0.53, "Sb2": 0.59, "Te1": -0.33, "Te2": -0.43, "Te3": -0.35}, "mean_basin_volumes_Å3": {"Sb": 27.3, "Te": 37.2}}, "structure": {"cell": {"a": 15.461, "b": 4.247, "c": 10.174, "beta": 95.43}, "sites": [["Sb", "4i", 0.0184, 0, 0.2856], ["Sb", "4i", 0.2352, 0, 0.6836], ["Te", "4i", 0.1697, 0, 0.1455], ["Te", "4i", 0.3638, 0, 0.5035], ["Te", "4i", 0.427, 0, 0.138]], "relaxed_in": "r²SCAN+rVV10", "starting_structure": "a calculated one from the Materials Project"}, "ground_state": {"method": "r²SCAN+rVV10", "program": "our DFT code", "energy_above_hull_meV_per_atom": 41, "magnetic_order": "none"}, "notes_on_the_results": {"notes": ["The remaining notes are on the crystal's structure and ground state.", "The crystal lies 41 meV per atom above another structure of this formula, a measured one (COD 9007590) in space group R-3m, whose strongest bonds, judged by their lengths, form layers."]}, "run_times": {"this_property": ["Our DFT code, r²SCAN+rVV10 single point with Bader charges (10 atoms, 120 k-points): 13 s on 16 vCPUs (Intel Xeon)."]}}